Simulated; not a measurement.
{"formula": "LaAu2Ge2", "space_group": "I4/mmm", "property": "sound speeds, the Debye temperature, and rough estimates of the thermal conductivity", "method": {"name": "Christoffel's equation for sound, starting from the crystal as relaxed in vdW-DF2", "program": "VASP 6.6.1", "in_general": "The elastic constants, from strained cells in the ground state's own method, give the speeds and the Debye temperature. Cahill's model gives the conductivity of a glass, and Slack's formula a rough one for the crystal, with no scattering calculated and the anharmonicity guessed from Poisson's ratio. In our test on 51 measured crystals, with r²SCAN's elastic constants, Slack's was typically off by a factor of 2.6, either way. The ground state's own program gives the stresses. Our own scripts fit the elastic constants to them, and apply the published formulas."}, "caution": "Some of these results are doubtful; see the notes after them.", "structure": {"cell": {"a": 4.788, "c": 10.582}, "sites": [["La", "2a", 0, 0, 0], ["Au", "4d", 0, 0.5, 0.25], ["Ge", "4e", 0, 0, 0.3795]], "relaxed_in": "vdW-DF2", "starting_structure": "a calculated one from the Alexandria database"}, "values": {"longitudinal_sound_speed_of_a_polycrystal_in_km/s": null, "shear_sound_speed_of_a_polycrystal_in_km/s": null, "Debye_mean_of_the_sound_speeds_in_km/s": null, "highest_sound_speed_in_any_direction_in_km/s": null, "lowest_sound_speed_in_any_direction_in_km/s": null, "acoustic_impedance_of_a_polycrystal_in_MRayl": null, "Debye_temperature_from_the_elastic_constants_in_K": null, "least_lattice_thermal_conductivity_at_300_K_by_Cahill's_model_in_W/(m_K)": null, "lattice_thermal_conductivity_at_300_K_by_Slack's_formula_in_W/(m_K)": null}, "notes_on_the_results": {"notes": ["Sound, from the elastic constants by VASP's vdW-DF2: there are no speeds to give.", "Stiffness: a strain of about 2% moves atoms by up to 0.34 Å, too far for the stresses to be taken as linear in it, so there are no reliable elastic constants. The crystal is very soft along that motion, or unstable. Atoms of the site Ge move furthest, one of them roughly along a, under the strain ε₂ = −2%, ε₅ = +3% (x along a and y in the plane of a and b).", "A linear fit to the stresses all the same gives, in GPa, C₁₁ = 74.2, C₁₂ = 53.9, C₁₃ = 57.3, C₃₃ = 88.3, C₄₄ = 62.9, C₆₆ = 9.0 (atoms relaxed under strains of about 2%, x along a and y in the plane of a and b). Hill's mean of those gives a bulk modulus of 63.3 GPa and a shear modulus of 23.5 GPa. These numbers may be far off, and don't count as results."]}, "run_times": {"this_calculation": ["The learned potential PET-OMat, finite-difference Hessian to precondition DFT's relaxation, 4 runs (5 atoms): 10 to 17 s each on 4 vCPUs (Intel Xeon), summing to 52 s.", "VASP, vdW-DF2 relaxation in a fixed cell for the elastic constants, 4 runs (5 atoms, 14×14×14 k-mesh): from 9.0 min (2 steps) to 3.0 h (11 steps) on 16 vCPUs, summing to 6.4 h.", "Together these used 102 vCPU-hours."]}}